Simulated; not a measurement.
{"formula": "Cs2ZnGeTe4", "space_group": "I-42m", "property": "refractive index and optical absorption", "method": {"name": "r²SCAN+rVV10 by independent particles, moved to HSE06's gap, without excitons, local fields, phonons or spin–orbit coupling", "program": "dft", "known_error": "In our tests on 54 crystals with direct gaps over 1.2 eV, it missed the refractive index measured below the gap by 3% on average, while Abbe numbers were about a quarter too high, and absorption near the edge was often only half the measured."}, "notes": ["If p, d or f levels of Te form a band edge, spin–orbit coupling mixes them, which can brighten a weak or forbidden transition, though not one that parity forbids.", "The onsets share the error of HSE06's gap. In our tests on 150 semiconductors to which it gave 1 to 4 eV, HSE06 missed the measured gap by 0.3 eV on average, and was up to about 1 eV too narrow in ionic ones.", "Coordinates of k are in the reciprocal axes of the conventional cell.", "The remaining notes are on the crystal's structure and ground state.", "Without spin–orbit coupling, a narrow gap in r²SCAN+rVV10 of a compound of Sb, Te, Hg or Tl can be too wide as well as too narrow.", "With spin–orbit coupling a gap in r²SCAN+rVV10 is usually too narrow, so it needn't be nearer the real one than the gap without."], "caution": "Some of these results are doubtful; see the notes after them.", "structure": {"cell": {"a": 9.017, "c": 7.157}, "sites": [["Cs", "4c", 0, 0.5, 0], ["Zn", "2a", 0, 0, 0], ["Ge", "2b", 0, 0, 0.5], ["Te", "8i", 0.1543, 0.1543, 0.2592]], "relaxed_in": "r²SCAN+rVV10", "starting_structure": "a calculated one from the Alexandria database"}, "values": {"refractive_index_at_long_wavelengths": 2.53, "electronic_permittivity": 6.42, "refractive_index_at_589_nm": 3.04, "refractive_index_at_589_nm_by_polarisation": {"across c": 2.95, "along c": 3.22}, "birefringence_at_long_wavelengths": 0.275, "birefringence_at_589_nm": 0.277, "abbe_number": null, "onset_of_direct_absorption_at_1_per_μm_eV": 2.13, "onset_above_band_gap_eV": 0.78, "onset_of_direct_absorption_at_10_per_μm_eV": 2.38, "direct_absorption_at_589_nm_per_μm": 0.45, "efficiency_of_an_ideal_solar_cell_0.5_μm_thick_by_direct_absorption_percent": 11.7}, "ground_state": {"method": "r²SCAN+rVV10", "program": "dft", "energy_above_hull_meV_per_atom": 13, "magnetic_order": "none"}, "notes_on_the_results": {"notes": ["Every transition is moved up by 0.52 eV, which makes the least direct gap 1.86 eV, as in HSE06. The band gap in HSE06 is 1.35 eV, and without phonons nothing is absorbed between the two.", "The transition across r²SCAN+rVV10's least direct gap, at the zone-boundary point k = (1, 0, 0), is forbidden or nearly so: its Kane energy 2|p|²/m is under 0.01 eV. The first transition at that point whose mean Kane energy is 1 eV or more lies 1.98 eV higher.", "The polarisations' onsets lie close together: their spread, from where one reaches 1 per μm to where all do, is 0.06 eV.", "Up to 9 eV, the mean ε₂, smoothed by 0.1 eV, has peaks of 4.9 at 2.6 eV, 3.9 at 3.2 eV, 11 at 4.7 eV and 10 at 6.3 eV.", "Light of 589 nm lies above the direct gap, so the index there is the real part of a complex one, which we haven't tested and which can change fast with the wavelength. The mean index rises by 0.2707 from 656 to 486 nm, for an Abbe number of 7.6, which doesn't count, since the crystal absorbs at or near those wavelengths.", "Sunlight (AM1.5G) offers 34.8 mA/cm² above the band gap of 1.35 eV, of which a film 500 nm thick on a mirror, with no reflection at its front, absorbs 12.4 by direct transitions. With only the radiative loss of a perfect absorber with that gap, a film's efficiency would be 11.7%. With so indirect a gap a real film also absorbs with a phonon's help, as silicon does, and could be far more efficient.", "Spin–orbit coupling, which is left out, narrows the band gap by 0.29 eV, but hardly changes the least direct one."]}, "run_times": {"this_property": ["HSE06 single point with band energies (8 atoms, 45 k-points, bands at 3 k-points): 20 s on 16 vCPUs (AMD EPYC).", "r²SCAN+rVV10 single point with independent-particle optics (8 atoms, 5×5×5 k-mesh, 104 bands, k·p interpolation between the k-points): 72 s on 4 vCPUs (Intel Xeon).", "r²SCAN+rVV10 single point with independent-particle optics (8 atoms, 5×5×5 k-mesh, 1 k-point for the optics, 15 empty bands): 31 s on 4 vCPUs (Intel Xeon).", "Together these used 12 vCPU-minutes."]}}